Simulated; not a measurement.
{"formula": "KNaMg2Si4O10F2", "space_group": "C2/m", "property": "phonon spectrum", "method": {"name": "harmonic phonons by finite displacements in r²SCAN", "program": "The DFT code for the forces and phonopy 4.13 for the interpolation, with our own scripts for the force constants and sums", "known_error": "In our tests of r²SCAN on insulators without moments, the highest optical frequency at Γ, without any longitudinal shift, was typically 1.3% from the measured one (91 crystals) and the entropy at 298 K 1.2% (62), with nine in ten within about 6 and 4%, but one soft polar mode was 30% too low."}, "notes": ["The force constants are from frozen waves at 6 distinct wavevectors, on a superlattice that is at least 10 Å across.", "The LO–TO splitting is from Born charges and ε∞ found by perturbation theory with r²SCAN.", "The sums over the modes are given whether or not the crystal survives to each temperature, and leave out anharmonicity and thermal expansion.", "An instability between the calculated wavevectors could be missed, as could a weak one to a uniform strain.", "The Debye temperature is that of a Debye spectrum with the same mean frequency, and can lie far from the usual one, which rests on the sound waves.", "The dispersion's lines are in the reciprocal axes of the conventional cell, and run from Γ up to the wave that doubles the primitive cell. A point with * is interpolated, which is least sure for the lowest branches, and can make a real mode imaginary. At ζ = 0 the longitudinal modes have their shift for that direction.", "Wavevectors q are in the reciprocal axes of the conventional cell. After ≡ comes the shortest equivalent one.", "The remaining notes are on the crystal's structure and ground state.", "The gap in r²SCAN is typically 20 to 30% too narrow, by our tests."], "caution": "Some of these results are doubtful; see the notes after them.", "structure": {"cell": {"a": 5.291, "b": 9.079, "c": 10.238, "beta": 101.25}, "sites": [["K", "2a", 0, 0, 0], ["Na", "2d", 0, 0.5, 0.5], ["Mg", "4h", 0, 0.1659, 0.5], ["Si", "8j", 0.0816, 0.33, 0.2259], ["O", "4i", 0.447, 0, 0.8307], ["O", "8j", 0.1407, 0.3187, 0.3833], ["O", "8j", 0.1909, 0.2473, 0.8403], ["F", "4i", 0.0945, 0, 0.3913]], "relaxed_in": "r²SCAN", "starting_structure": "a calculated one from the Materials Project"}, "values": {"has_imaginary_modes": null, "highest_frequency_cm-1": 1148, "optical_frequencies_at_gamma_cm-1": [75, 86, 95, 96, 99, 105, 108, 126, 158, 193, 195, 212, 247, 250, 282, 286, 288, 298, 326, 327, 332, 333, 338, 348, 365, 375, 385, 388, 410, 424, 433, 441, 448, 453, 457, 465, 466, 489, 491, 529, 532, 690, 693, 738, 749, 753, 766, 933, 934, 945, 946, 980, 991, 1053, 1065, 1071, 1148], "frequencies_at_zone_boundary_cm-1": {"q = (0, 0, 1/2)": [11, 18, 57, 69, 74, 100, 101, 105, 110, 113, 126, 157, 192, 195, 212, 246, 250, 276, 290, 290, 296, 326, 328, 332, 338, 340, 352, 366, 372, 384, 387, 409, 421, 432, 451, 454, 456, 465, 467, 487, 490, 502, 528, 533, 689, 700, 739, 749, 753, 766, 933, 934, 945, 946, 978, 993, 1064, 1071, 1144, 1147], "q = (1, 0, 0) ≡ (0, 1, 0)": [74, 80, 89, 95, 102, 134, 144, 170, 178, 200, 216, 219, 222, 240, 242, 282, 286, 292, 292, 307, 309, 313, 315, 320, 328, 329, 340, 352, 360, 366, 383, 396, 402, 402, 430, 434, 441, 445, 485, 502, 532, 534, 544, 584, 664, 667, 680, 689, 756, 773, 931, 933, 1022, 1024, 1032, 1051, 1057, 1065, 1081, 1090], "q = (1, 0, 1/2) ≡ (0, 1, 1/2)": [74, 81, 84, 93, 105, 144, 149, 170, 171, 192, 215, 218, 220, 242, 247, 285, 289, 290, 291, 307, 308, 313, 316, 320, 322, 331, 343, 352, 359, 367, 383, 395, 402, 404, 427, 434, 441, 445, 489, 497, 531, 533, 547, 582, 661, 666, 681, 689, 756, 773, 931, 933, 1017, 1024, 1039, 1053, 1057, 1062, 1083, 1088], "q = (1/2, 1/2, 0)": [74, 82, 87, 90, 92, 134, 145, 178, 183, 195, 195, 212, 232, 235, 257, 270, 282, 285, 290, 297, 301, 314, 324, 324, 330, 333, 343, 350, 353, 371, 386, 393, 407, 411, 421, 422, 439, 465, 492, 503, 513, 525, 575, 585, 643, 664, 680, 710, 749, 764, 941, 942, 1011, 1013, 1038, 1044, 1057, 1070, 1084, 1091], "q = (1/2, 1/2, 1/2)": [75, 82, 87, 89, 90, 140, 142, 176, 185, 190, 197, 211, 230, 241, 259, 272, 282, 282, 291, 295, 302, 316, 320, 323, 329, 334, 343, 350, 354, 372, 387, 393, 405, 411, 421, 421, 440, 464, 494, 500, 515, 520, 577, 583, 649, 659, 684, 707, 749, 764, 941, 942, 1011, 1016, 1035, 1040, 1064, 1070, 1085, 1086]}, "dispersion_cm-1": {"(ζ, 0, 0)": {"ζ = 0": [0, 0, 0, 86, 86, 95, 96, 102, 105, 108, 126, 158, 193, 195, 212, 247, 250, 283, 287, 288, 299, 327, 332, 333, 333, 343, 348, 365, 375, 385, 388, 411, 424, 433, 441, 448, 453, 465, 466, 479, 489, 529, 531, 565, 690, 693, 738, 749, 753, 766, 933, 945, 946, 980, 991, 1036, 1065, 1071, 1080, 1148], "ζ = 1/2*": [77, 86, 87, 124, 145, 147, 187, 191, 192, 199, 206, 206, 212, 217, 236, 242, 254, 275, 286, 287, 304, 310, 311, 314, 337, 339, 344, 353, 365, 381, 403, 405, 412, 419, 430, 431, 435, 439, 482, 511, 525, 536, 562, 564, 643, 663, 670, 690, 762, 786, 945, 949, 1010, 1017, 1035, 1045, 1061, 1063, 1081, 1081], "ζ = 1": [74, 80, 89, 95, 102, 134, 144, 170, 178, 200, 216, 219, 222, 240, 242, 282, 286, 292, 292, 307, 309, 313, 315, 320, 328, 329, 340, 352, 360, 366, 383, 396, 402, 402, 430, 434, 441, 445, 485, 502, 532, 534, 544, 584, 664, 667, 680, 689, 756, 773, 931, 933, 1022, 1024, 1032, 1051, 1057, 1065, 1081, 1090]}, "(0, ζ, 0)": {"ζ = 0": [0, 0, 0, 76, 95, 96, 98, 99, 105, 107, 126, 158, 193, 195, 212, 247, 250, 283, 286, 290, 299, 326, 327, 332, 333, 338, 348, 365, 382, 388, 390, 410, 433, 434, 441, 448, 453, 457, 465, 489, 491, 527, 529, 556, 690, 693, 738, 749, 753, 766, 933, 934, 945, 980, 991, 1048, 1053, 1071, 1091, 1148], "ζ = 1/2*": [60, 64, 82, 95, 96, 102, 134, 143, 179, 183, 186, 204, 209, 211, 215, 246, 251, 259, 267, 283, 289, 312, 314, 332, 347, 352, 356, 356, 373, 387, 392, 393, 408, 417, 432, 432, 452, 461, 481, 496, 520, 528, 532, 566, 667, 682, 712, 730, 752, 768, 933, 934, 989, 1003, 1011, 1047, 1055, 1071, 1085, 1121], "ζ = 1": [74, 80, 89, 95, 102, 134, 144, 170, 178, 200, 216, 219, 222, 240, 242, 282, 286, 292, 292, 307, 309, 313, 315, 320, 328, 329, 340, 352, 360, 366, 383, 396, 402, 402, 430, 434, 441, 445, 485, 502, 532, 534, 544, 584, 664, 667, 680, 689, 756, 773, 931, 933, 1022, 1024, 1032, 1051, 1057, 1065, 1081, 1090]}, "(0, 0, ζ)": {"ζ = 0": [0, 0, 0, 76, 86, 95, 96, 105, 106, 124, 126, 158, 194, 195, 212, 247, 250, 283, 286, 288, 299, 327, 327, 332, 333, 339, 348, 365, 375, 385, 388, 410, 424, 433, 448, 453, 456, 465, 466, 489, 489, 501, 529, 531, 690, 699, 739, 749, 753, 766, 933, 934, 945, 946, 980, 991, 1065, 1071, 1144, 1148], "ζ = 1/4*": [7, 12, 38, 72, 79, 98, 101, 103, 109, 119, 126, 158, 193, 195, 212, 247, 250, 278, 289, 289, 297, 326, 328, 332, 336, 339, 350, 366, 374, 385, 388, 410, 423, 432, 449, 454, 456, 465, 466, 488, 489, 502, 528, 533, 689, 700, 739, 749, 753, 766, 933, 934, 945, 946, 979, 992, 1064, 1071, 1144, 1148], "ζ = 1/2": [11, 18, 57, 69, 74, 100, 101, 105, 110, 113, 126, 157, 192, 195, 212, 246, 250, 276, 290, 290, 296, 326, 328, 332, 338, 340, 352, 366, 372, 384, 387, 409, 421, 432, 451, 454, 456, 465, 467, 487, 490, 502, 528, 533, 689, 700, 739, 749, 753, 766, 933, 934, 945, 946, 978, 993, 1064, 1071, 1144, 1147]}}, "density_of_states": {"bin_width_cm-1": 100, "percent_of_modes": [7, 12, 16, 18, 13, 8, 5, 5, 0, 5, 11, 1]}, "mean_frequency_cm-1": 468, "mean_frequency_by_element_cm-1": {"K": 87, "Na": 270, "Mg": 358, "Si": 595, "O": 533, "F": 290}, "debye_temperature_of_the_mean_frequency_K": 898, "widest_gap_cm-1": 129, "branch_groups": [{"branches": 44, "range_cm-1": [0, 585], "kinetic_energy_percent": {"O": 46, "F": 14, "Mg": 13, "Si": 13}}, {"branches": 6, "range_cm-1": [635, 802], "kinetic_energy_percent": {"Si": 55, "O": 44}}, {"branches": 10, "range_cm-1": [931, 1148], "kinetic_energy_percent": {"O": 71, "Si": 28}}], "zero_point_energy_meV_per_atom": 87.1, "vibrational_free_energy_meV_per_atom": {"50 K": 87, "100 K": 86, "200 K": 79, "298 K": 66, "600 K": -7, "1000 K": -155}, "vibrational_entropy_J_per_K_mol_atoms": {"50 K": 0.9, "100 K": 3.5, "200 K": 9.9, "298 K": 15.8, "600 K": 29.5, "1000 K": 41.2}, "isochoric_heat_capacity_J_per_K_mol_atoms": {"50 K": 2.0, "100 K": 6.0, "200 K": 12.7, "298 K": 16.7, "600 K": 21.9, "1000 K": 23.7}, "isochoric_specific_heat_at_298_K_J_per_g_K": 0.794, "mean_on_site_force_constant_N_per_m": {"K": 20, "Na": 112, "Mg": 206, "Si": 751, "O": 360, "F": 105}, "rms_displacement_along_one_axis_at_298_K_Å": null, "rms_displacement_along_one_axis_at_0_K_Å": null, "rms_displacement_by_axis_at_298_K_Å": null}, "ground_state": {"method": "r²SCAN", "program": "dft", "energy_above_hull_meV_per_atom": 0, "magnetic_order": "none"}, "notes_on_the_results": {"notes": ["The mode of 11 cm⁻¹ at q = (0, 0, 1/2) is within the calculation's noise of zero, and so might be imaginary.", "The optical frequencies at Γ are without the shift of the longitudinal modes, which takes none above the highest.", "The zone's boundary is listed only where a wave doubles the cell. The softest mode there has 42% of its kinetic energy on O, 29% on Si and 13% on Mg, and moves the atoms mostly along a.", "A mode at Γ or on the zone's boundary is too soft, beside the calculation's noise, to be sure of its frequency or that it's real, so the displacements are unsettled and may be far off, and the sums at 50 to 200 K are less sure than the rest."]}, "run_times": {"this_property": ["r²SCAN single point (20 atoms, 64 k-points): 13 s on 4 vCPUs (AMD EPYC).", "r²SCAN single point, 154 runs: from 8 s (20 atoms, 64 k-points) to 22 s (40 atoms, 32 k-points) on 16 vCPUs (AMD EPYC), summing to 36 min.", "r²SCAN DFPT permittivity and Born charges with their ground state (20 atoms, 45 k-points, further k-points of its own for the field's response): 14 s on 16 vCPUs (AMD EPYC).", "phonopy, phonon spectrum and thermal properties from given force constants (20 atoms): 7 s on 4 vCPUs (AMD EPYC).", "phonopy, phonon density of states from given force constants (20 atoms): 4 s on 4 vCPUs (AMD EPYC).", "phonopy, phonon dispersion from given force constants (20 atoms): 2 s on 4 vCPUs (AMD EPYC).", "Together these used 9.6 vCPU-hours."]}}